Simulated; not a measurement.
{"formula": "ZrTi2Zn9", "space_group": "R-3m", "property": "plasma frequency and Fermi velocity", "method": {"name": "r²SCAN", "program": "The DFT code and BoltzTraP2 26.3.1", "known_error": "In our tests on 28 metals, its plasma frequencies missed the measured ones by 13% in the median and were mostly too high, most of all in the magnets Fe and FeSn, at 1.7 and 2.6 times the measured."}, "notes": ["BoltzTraP2 interpolated the bands from 484 irreducible k-points. The sums over the Fermi surface are at 300 K, without spin–orbit coupling. The plasma frequency is Drude's, unscreened. All electrons are taken to have one mean free path λ, which isn't calculated. Correlations that make electrons heavier are left out.", "These are the figures of the magnetic order that is given, and can change much with that order.", "The remaining notes are on the crystal's structure and ground state.", "r²SCAN can give a metal moments that are too large, or that the real one lacks, and can choose the wrong order."], "values": {"plasma_frequency_eV": 2.6, "rms_fermi_velocity_1e5_m_per_s": 3.16, "resistivity_times_mean_free_path_1e-16_ohm_m2": 25.4, "lowest_plasma_frequency_eV": 2.59, "highest_plasma_frequency_eV": 2.64, "resistivity_times_mean_free_path_along_best_axis_1e-16_ohm_m2": 24.6, "resistivity_times_mean_free_path_along_worst_axis_1e-16_ohm_m2": 27.1}, "structure": {"cell": {"a": 5.056, "c": 24.423}, "sites": [["Zr", "3a", 0, 0, 0], ["Ti", "6c", 0, 0, 0.1449], ["Zn", "3b", 0, 0, 0.5], ["Zn", "6c", 0, 0, 0.3346], ["Zn", "18h", 0.1634, 0.8366, 0.2479]], "relaxed_in": "r²SCAN", "starting_structure": "a calculated one from the Alexandria database"}, "ground_state": {"method": "r²SCAN", "program": "dft", "energy_above_hull_meV_per_atom": 27, "magnetic_order": "antiferromagnetic"}, "notes_on_the_results": {"notes": ["The plasma frequency is 2.59 eV in the ab plane and 2.64 along c, with a root mean square of 2.60. On their own k-mesh, these sums have 0.39 states per eV and atom at the Fermi level.", "The resistivity times λ is 24.6 × 10⁻¹⁶ Ω m² in the ab plane and 27.1 along c, with a harmonic mean of 25.4."]}, "run_times": {"this_property": ["r²SCAN single point with band energies, 7 runs (24 atoms, 256 k-points, spin-polarised): from 22 s (bands at 30 k-points) to 3.5 min (bands at 320 k-points) on 16 vCPUs, summing to 12 min.", "BoltzTraP2, band interpolation and Boltzmann transport, 4 runs (24 atoms, 20 bands): from 4 s (30 irreducible k-points) to 5 s (484 irreducible k-points) on 4 vCPUs, summing to 18 s.", "Together these used 3.3 vCPU-hours."]}}